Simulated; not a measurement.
{"formula": "Pb3BiV3O12", "space_group": "Cc", "property": "relaxed structure and ground state", "method": {"name": "PBE+D3", "program": "dft", "in_general": "The crystal is relaxed with density functional theory in a plane-wave PAW code, using PBE+D3, with spin. That is PBE, a GGA functional, with the D3(BJ) correction for dispersion forces. DFT starts from a learned potential's guess (PET-MAD or PET-OMat) where that lies near the starting structure, and from the starting structure too where the guess goes far. A few collinear magnetic orders are tried wherever a moment survives, and the relaxation keeps the starting symmetry unless such an order lowers it. All this is at 0 K, for perfectly ordered crystals, without zero-point energy, spin–orbit coupling or a Hubbard U.", "caveats": ["Spin–orbit coupling, which is left out, may narrow this gap. In our tests on 266 insulators with bismuth, pooled over methods from PBE and r²SCAN to hybrids and G₀W₀, it took 0.45 eV off the gap in the median, and up to 1.7.", "The real crystal is cubic, with Pb and Bi mixed on one site. This is an ordered model of it."]}, "structure": {"cell": {"a": 10.81, "b": 15.285, "c": 9.356, "beta": 125.29}, "sites": [["Pb", "4a", 0, -0.0013, 0], ["Pb", "4a", 0.0799, 0.4239, 0.3487], ["Pb", "4a", 0.0983, 0.2508, 0.6913], ["Bi", "4a", 0.3348, 0.1661, 0.3478], ["V", "4a", 0.2517, 0.3718, 0.1013], ["V", "4a", 0.3129, 0.0628, 0.972], ["V", "4a", 0.4426, 0.3105, 0.7179], ["O", "4a", 0.0536, 0.1181, 0.1933], ["O", "4a", 0.0676, 0.3457, 0.9245], ["O", "4a", 0.1471, 0.0802, 0.7735], ["O", "4a", 0.2524, 0.3306, 0.5757], ["O", "4a", 0.2583, 0.4053, 0.2794], ["O", "4a", 0.2817, 0.0766, 0.1335], ["O", "4a", 0.3121, 0.4564, 0.0374], ["O", "4a", 0.3621, 0.2791, 0.1587], ["O", "4a", 0.3814, 0.0427, 0.4917], ["O", "4a", 0.4443, 0.1339, 0.9958], ["O", "4a", 0.4749, 0.2059, 0.6746], ["O", "4a", 0.4905, 0.3224, 0.9261]], "relaxed_in": "PBE+D3", "starting_structure": "a calculated one from the Materials Project", "before_relaxation": {"space_group": "Cc", "cell": {"a": 11.003, "b": 15.57, "c": 9.503, "beta": 125.3}, "sites": [["Pb", "4a", 0, 0.0002, 0], ["Pb", "4a", 0.0864, 0.4191, 0.3472], ["Pb", "4a", 0.0964, 0.2487, 0.6815], ["Bi", "4a", 0.3428, 0.1626, 0.3451], ["V", "4a", 0.2538, 0.3735, 0.096], ["V", "4a", 0.3171, 0.0626, 0.9686], ["V", "4a", 0.4443, 0.3114, 0.7163], ["O", "4a", 0.055, 0.116, 0.1949], ["O", "4a", 0.0702, 0.3467, 0.9161], ["O", "4a", 0.1553, 0.0787, 0.7672], ["O", "4a", 0.2532, 0.3279, 0.5711], ["O", "4a", 0.2575, 0.405, 0.2728], ["O", "4a", 0.2792, 0.0784, 0.1244], ["O", "4a", 0.314, 0.4598, 0.0364], ["O", "4a", 0.3662, 0.2824, 0.1552], ["O", "4a", 0.3874, 0.0427, 0.491], ["O", "4a", 0.4486, 0.1339, 0.9962], ["O", "4a", 0.4806, 0.208, 0.675], ["O", "4a", 0.4862, 0.3248, 0.9222]]}}, "values": {"volume_Å3_per_atom": 16.6, "density_g_per_cm3": 6.19, "formation_energy_eV_per_atom": -1.936, "band_gap_eV": 2.57, "least_direct_gap_eV": 2.68, "magnetic_order": "none"}, "notes_on_the_results": {"notes": ["Relaxed Pb₃BiV₃O₁₂: space group Cc, 38 atoms in the primitive cell, 16.60 Å³ per atom, 6.19 g/cm³", "Neighbours: Pb1, Pb2 and Pb3 have 6 O at 2.33 to 2.80 Å. Bi has 6 O (3 at 2.19 to 2.21 and 3 at 2.58 to 2.61 Å). V1, V2 and V3 have 4 O at 1.70 to 1.75 Å [VO₄ tetrahedron, angles 107 to 113°]. O1, O8 and O11 have 1 V at 1.73 Å, 1 Pb at 2.39 to 2.43 Å and 1 Bi at 2.58 to 2.61 Å. O2, O6 and O9 have 1 V at 1.74 to 1.75 Å, 1 Bi at 2.19 to 2.21 Å (V–O–Bi 141 to 143°) and 1 Pb at 2.78 to 2.80 Å. O3, O5 and O10 have 1 V at 1.70 Å and 2 Pb at 2.38 to 2.68 Å. O4, O7 and O12 have 1 V at 1.71 Å and 2 Pb (1 at 2.33 to 2.34 and 1 at 2.74 to 2.77 Å). The shortest Pb–V distance is 3.67 Å and Bi–V 3.68 Å.", "Formation energy: −1.936 eV per atom, from fcc Pb (space group Fm-3m), rhombohedral Bi (space group R-3m), bcc V (space group Im-3m) and O₂ molecules.", "Magnetism: no moments survive from a start with parallel spins.", "Band gap (PBE+D3): 2.57 eV, indirect, from the zone-boundary point k = (1, 0, −0.5) to a point near k = (0.03, 0, 0.39). The least direct gap is 2.68 eV, at a point near k = (0.01, 1, −0.41). Spin–orbit coupling, which is left out, may narrow this gap. In our tests on 266 insulators with bismuth, pooled over methods from PBE and r²SCAN to hybrids and G₀W₀, it took 0.45 eV off the gap in the median, and up to 1.7. Here k is in the reciprocal axes of the conventional cell."]}, "run_times": {"this_calculation": ["The learned potential PET-OMat, first guess at the structure, which DFT may not use (38 atoms): 11 s on 4 vCPUs (AMD EPYC).", "PBE+D3 single point, 2 runs (38 atoms): 18 s (4×4×4 k-mesh) and 20 s (3×3×3 k-mesh, spin-polarised) on 16 vCPUs (AMD EPYC).", "PBE+D3 relaxation (38 atoms, 3×3×3 k-mesh, 8 steps): 30 s on 16 vCPUs (AMD EPYC).", "PBE+D3 single point with band energies, 3 runs (38 atoms, 3×3×3 k-mesh): from 32 s (bands at 60 k-points) to 39 s (bands at 29 k-points) on 16 vCPUs (AMD EPYC), summing to 1.8 min.", "s-dftd3, D3 dispersion energies at several volumes (38 atoms): 1 s on 4 vCPUs (AMD EPYC).", "Together these used 48 vCPU-minutes."]}}